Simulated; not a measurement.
{"formula": "SrCuSF", "space_group": "P4/nmm", "property": "large polarons", "method": {"name": "r²SCAN, by Fröhlich's model and Feynman's solution of it, from the band masses, the Born charges and the vibrations at Γ", "program": "dft", "known_error": "In our tests on six simple semiconductors and halides, the electrons' coupling lay within 20% of the value that follows from measurements in five (listed by Devreese, arXiv:cond-mat/0004497) and was half of it in CuCl (whose measured phonon we took from memory), and holes, edges of d or f bands and compounds of Pb, Bi or Po weren't tested."}, "notes": ["Masses are in electron masses, at the polar phonons' energy from each band edge, and α is the Fröhlich coupling. The model leaves out short-range forces, which can trap a carrier whatever its α.", "The remaining notes are on the crystal's structure and ground state.", "r²SCAN puts Cu's and Ag's filled d levels too high, so such a compound's gap is typically 0.6 to 1.1 eV too narrow, and can close."], "caution": "Some of these results are doubtful; see the notes after them.", "values": {"electron_frohlich_coupling": 1.49, "electron_polaron_binding_meV": 54, "electron_polaron_mass_m_e": 0.47, "hole_frohlich_coupling": 3.71, "hole_polaron_binding_meV": 143, "hole_polaron_mass_m_e": null, "mean_longitudinal_polar_phonon_meV": 36}, "structure": {"origin_choice": 2, "cell": {"a": 3.935, "c": 8.663}, "sites": [["Sr", "2c", 0.25, 0.25, 0.3308], ["Cu", "2a", 0.75, 0.25, 0], ["S", "2c", 0.25, 0.25, 0.8396], ["F", "2b", 0.75, 0.25, 0.5]], "relaxed_in": "r²SCAN", "starting_structure": "a calculated one from the Materials Project"}, "ground_state": {"method": "r²SCAN", "program": "dft", "energy_above_hull_meV_per_atom": 0, "magnetic_order": "none"}, "notes_on_the_results": {"notes": ["ε∞ is 4.90 and ε₀ is 12.5, and 1/ε∞ − 1/ε₀, as a mean over directions, is 0.126. The longitudinal polar modes that screen most lie between 25 and 48 meV.", "Electrons, at Γ: the conductivity mass is 0.36, and α uses ⟨√m⟩² = 0.36. Summed over the polar modes, α is 1.49, and with a mean phonon of 36 meV the length √(ħ/2mω) is 17.3 Å. The polaron is bound by 54.3 meV, and its mass is 0.47.", "Holes, at Γ: the conductivity mass is 2.0, and α uses ⟨√m⟩² = 2.0, over 2 bands. Summed over the polar modes, α is 3.71, and with a mean phonon of 36 meV the length √(ħ/2mω) is 7.1 Å. The polaron is bound by 143 meV, and its mass is 27. With the band's anisotropy, the coupling is taken to add to the polaron's mass as α = 6.88 would in a round band. The bands' mixing, which is left out, would make the polaron heavier. By direction and band, the masses run from about 0.42 to 160 or more, so one mass stands for them only roughly. The polaron's mass counts as no value, since at so strong a coupling it rises steeply with any error in α, and the carrier may trap itself."]}, "run_times": {"this_property": ["r²SCAN DFPT Γ-point phonons, permittivity and Born charges with their ground state (8 atoms, 100 k-points, 400-point k-mesh for the field's response in a reduced basis): 46 s on 16 vCPUs (AMD EPYC).", "r²SCAN single point with band energies (8 atoms, 64 k-points, bands at 49 k-points): 10 s on 4 vCPUs (Intel Xeon).", "Together these used 13 vCPU-minutes."]}}